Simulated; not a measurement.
{"formula": "Tl3PrY2Se6", "space_group": "C2/m", "property": "band gap", "method": {"name": "HSE06, without phonons or spin–orbit coupling, but for the values that name the coupling", "program": "our DFT code", "known_error": "In our tests on six semiconductors with 4f electrons in the core, HSE06's gap was narrower than the measured one, mostly an edge of absorption, by 0.35 eV on average and by up to 0.6."}, "notes": ["Real 4f levels can lie within the gap, and absorb light below it.", "Coordinates of k are in the reciprocal axes of the conventional cell.", "The remaining notes are on the crystal's structure and ground state.", "Pr is calculated as trivalent, with its 4f electrons held in the core, so their moment and levels are left out. Its PAW file is pslibrary's, regenerated with an added f projector that was set by agreement with VASP.", "The ground state's values with spin–orbit coupling are our DFT code's without it, plus the changes that VASP finds in r²SCAN, since our DFT code can't add it with our PAW files that hold 4f electrons in the core."], "structure": {"cell": {"a": 7.276, "b": 12.596, "c": 8.053, "beta": 107.52}, "sites": [["Tl", "2a", 0, 0, 0], ["Tl", "4g", 0, 0.3359, 0], ["Pr", "2d", 0, 0.5, 0.5], ["Y", "4h", 0, 0.1669, 0.5], ["Se", "4i", 0.2253, 0, 0.7073], ["Se", "8j", 0.2418, 0.3282, 0.7102]], "relaxed_in": "r²SCAN+rVV10", "starting_structure": "a calculated one from the Alexandria database"}, "values": {"band_gap_eV": 1.72, "gap_type": "indirect", "valence_top_at": "zone-boundary point k = (0, 0, 0.5)", "conduction_bottom_at": "zone-boundary point k = (0.5, 0.5, −0.5)", "least_direct_gap_eV": 2.18, "least_direct_gap_at": "zone-boundary point k = (0, 0, 0.5)", "band_gap_with_spin_orbit_eV": 1.69, "least_direct_gap_with_spin_orbit_eV": 2.02}, "ground_state": {"method": "r²SCAN+rVV10", "program": "our DFT code", "energy_above_hull_meV_per_atom": 4, "band_gap_eV": 1.4, "band_gap_with_spin_orbit_eV": 1.37, "magnetic_order_without_4f_moments": "none"}, "notes_on_the_results": {"notes": ["The gap with spin–orbit coupling is HSE06's, less the 0.03 eV that the coupling takes from the gap in VASP's r²SCAN on this structure. That is only an estimate. The least direct gap with it is estimated in the same way. The coupling can't be added in our DFT code, since our PAW files with 4f electrons in the core are only scalar-relativistic."]}, "run_times": {"this_property": ["Our DFT code, HSE06 single point with band energies (12 atoms, 45 k-points, bands at 6 k-points): 3.9 min on 16 vCPUs (AMD EPYC)."]}}